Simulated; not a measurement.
{"formula": "SrMg2Zn2Si2", "space_group": "R-3m", "property": "Bader charges", "method": {"name": "r²SCAN, with Bader's analysis of the density", "program": "our DFT code", "known_error": "In our tests on over 100 crystals, our DFT code's and VASP's mean charges of an element differed by 0.01 e in the median, and by about 0.3 e at most, in perchlorates, where our DFT code's match a calculation with all the electrons."}, "notes": ["A Bader charge is not an oxidation state: in a salt it's usually smaller, and in an alloy it also counts how the atoms share the space.", "Our own script averages the atoms' charges, and gives any maximum of the density on a bond between two like atoms of a non-metal or metalloid to those atoms.", "Electrons between the atoms, as in an electride, count as an atom's unless the density has a maximum there."], "values": {"mean_charges_e": {"Sr": 1.34, "Mg": 1.53, "Zn": -0.48, "Si": -1.72}, "mean_basin_volumes_Å3": {"Sr": 20.3, "Mg": 6.5, "Zn": 21.4, "Si": 31.8}}, "structure": {"cell": {"a": 4.363, "c": 25.396}, "sites": [["Sr", "3a", 0, 0, 0], ["Mg", "6c", 0, 0, 0.1381], ["Zn", "6c", 0, 0, 0.4275], ["Si", "6c", 0, 0, 0.2476]], "relaxed_in": "r²SCAN", "starting_structure": "a calculated one from the Alexandria database"}, "ground_state": {"method": "r²SCAN", "program": "our DFT code", "energy_above_hull_meV_per_atom": 118, "magnetic_order": "none"}, "run_times": {"this_property": ["Our DFT code, r²SCAN single point with Bader charges (7 atoms, 722 k-points): 16 s on 4 vCPUs (Intel Xeon)."]}}